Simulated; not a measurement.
{"formula": "SrAg4F12", "space_group": "Im-3m", "property": "phonon spectrum", "method": {"name": "harmonic phonons by finite displacements in r²SCAN", "program": "Our DFT code for the forces and phonopy 4.13 for the interpolation, with our own scripts for the force constants and sums", "known_error": "In our tests of r²SCAN, 11 of 136 crystals with a measured structure had an imaginary mode, and in 7 crystals whose lowest mode was at 20i to 73i cm⁻¹, VASP's lay within 9 cm⁻¹ of it."}, "notes": ["The force constants are from frozen waves at 3 distinct wavevectors, on a superlattice that is at least 14 Å across.", "The electrons are smeared by 0.15 eV, which weakens any anomaly that comes from the Fermi surface.", "The zone's boundary is listed only where a wave doubles the cell.", "In a metal an imaginary mode can depend on the functional: in our test on a compound without moments, one of about 70i cm⁻¹ in r²SCAN was a real 75 in PBEsol.", "The k-points can move a metal's low modes far: in our tests a denser mesh raised one by half in one metal, and made a large imaginary one real in another.", "The dispersion's lines are in the reciprocal axes of the conventional cell, and run from Γ up to the wave that doubles the primitive cell. A point with * is interpolated, which is least sure for the lowest branches, and can make a real mode imaginary.", "A negative frequency is an imaginary one."], "caution": "Some of these results are doubtful; see the notes after them.", "values": {"has_imaginary_modes": true, "most_imaginary_frequency_cm-1": -125, "most_imaginary_at": "Γ", "highest_frequency_cm-1": 534, "optical_frequencies_at_gamma_cm-1": [-125, -125, -125, 30, 62, 62, 85, 85, 93, 93, 93, 124, 124, 124, 136, 145, 145, 145, 172, 172, 172, 174, 174, 174, 191, 191, 191, 209, 209, 211, 211, 211, 231, 231, 231, 248, 271, 271, 271, 299, 299, 299, 492, 492, 508, 508, 508, 534], "frequencies_at_zone_boundary_cm-1": {"N": [40, 51, 62, 71, 79, 85, 86, 88, 90, 94, 94, 100, 115, 123, 126, 131, 131, 134, 149, 155, 155, 158, 168, 181, 184, 190, 193, 195, 196, 201, 205, 207, 213, 218, 221, 223, 234, 237, 238, 265, 286, 390, 403, 409, 424, 435, 447, 457, 460, 510, 512], "H": [48, 48, 48, 49, 49, 49, 87, 87, 87, 88, 88, 88, 109, 109, 109, 124, 124, 137, 140, 140, 140, 144, 144, 193, 195, 195, 195, 196, 196, 196, 200, 200, 210, 210, 210, 235, 235, 235, 237, 237, 237, 261, 261, 314, 381, 493, 493, 493, 521, 521, 521]}, "dispersion_cm-1": {"(ζ, 0, 0)": {"ζ = 0": [-125, -125, -125, 0, 0, 0, 30, 62, 62, 85, 85, 93, 93, 93, 124, 124, 124, 136, 145, 145, 145, 172, 172, 172, 174, 174, 174, 191, 191, 191, 209, 209, 211, 211, 211, 231, 231, 231, 248, 271, 271, 271, 299, 299, 299, 492, 492, 508, 508, 508, 534], "ζ = 1/2*": [-78, 34, 34, 50, 72, 72, 85, 88, 89, 90, 90, 92, 96, 102, 102, 118, 125, 138, 138, 153, 158, 158, 165, 187, 190, 190, 193, 194, 200, 201, 201, 201, 208, 208, 218, 230, 230, 242, 249, 253, 253, 279, 296, 429, 429, 432, 444, 491, 511, 511, 521], "ζ = 1": [48, 48, 48, 49, 49, 49, 87, 87, 87, 88, 88, 88, 109, 109, 109, 124, 124, 137, 140, 140, 140, 144, 144, 193, 195, 195, 195, 196, 196, 196, 200, 200, 210, 210, 210, 235, 235, 235, 237, 237, 237, 261, 261, 314, 381, 493, 493, 493, 521, 521, 521]}, "(ζ, ζ, 0)": {"ζ = 0": [-125, -125, -125, 0, 0, 0, 30, 62, 62, 85, 85, 93, 93, 93, 124, 124, 124, 136, 145, 145, 145, 172, 172, 172, 174, 174, 174, 191, 191, 191, 209, 209, 211, 211, 211, 231, 231, 231, 248, 271, 271, 271, 299, 299, 299, 492, 492, 508, 508, 508, 534], "ζ = 1/4*": [-53, -39, 33, 43, 54, 63, 70, 75, 86, 95, 96, 96, 103, 111, 113, 114, 121, 123, 145, 152, 165, 166, 171, 172, 183, 188, 192, 193, 199, 200, 200, 208, 211, 212, 216, 222, 232, 237, 254, 256, 279, 284, 332, 341, 359, 478, 486, 491, 496, 510, 523], "ζ = 1/2": [40, 51, 62, 71, 79, 85, 86, 88, 90, 94, 94, 100, 115, 123, 126, 131, 131, 134, 149, 155, 155, 158, 168, 181, 184, 190, 193, 195, 196, 201, 205, 207, 213, 218, 221, 223, 234, 237, 238, 265, 286, 390, 403, 409, 424, 435, 447, 457, 460, 510, 512]}, "(ζ, ζ, ζ)": {"ζ = 0": [-125, -125, -125, 0, 0, 0, 30, 62, 62, 85, 85, 93, 93, 93, 124, 124, 124, 136, 145, 145, 145, 172, 172, 172, 174, 174, 174, 191, 191, 191, 209, 209, 211, 211, 211, 231, 231, 231, 248, 271, 271, 271, 299, 299, 299, 492, 492, 508, 508, 508, 534], "ζ = 1/2*": [73, 73, 73, 78, 78, 78, 85, 85, 98, 113, 113, 113, 127, 127, 127, 139, 139, 139, 157, 157, 159, 159, 159, 173, 194, 194, 194, 195, 195, 195, 215, 215, 216, 216, 216, 240, 240, 240, 280, 389, 389, 396, 396, 396, 426, 426, 426, 458, 458, 458, 482], "ζ = 1": [48, 48, 48, 49, 49, 49, 87, 87, 87, 88, 88, 88, 109, 109, 109, 124, 124, 137, 140, 140, 140, 144, 144, 193, 195, 195, 195, 196, 196, 196, 200, 200, 210, 210, 210, 235, 235, 235, 237, 237, 237, 261, 261, 314, 381, 493, 493, 493, 521, 521, 521]}}, "density_of_states": {"bin_width_cm-1": 40, "percent_of_modes": [1, 11, 16, 13, 16, 15, 6, 3, 2, 2, 3, 4, 7, 0], "percent_imaginary": 0.8}, "mean_frequency_cm-1": null, "zero_point_energy_meV_per_atom": null, "vibrational_entropy_J_per_K_mol_atoms": null, "isochoric_heat_capacity_J_per_K_mol_atoms": null}, "structure": {"cell": {"a": 8.345}, "sites": [["Ag", "8c", 0.25, 0.25, 0.25], ["Sr", "2a", 0, 0, 0], ["F", "24h", 0, 0.2308, 0.2308]], "relaxed_in": "r²SCAN", "starting_structure": "a calculated one from the Alexandria database"}, "ground_state": {"method": "r²SCAN", "program": "our DFT code", "energy_above_hull_meV_per_atom": 36, "magnetic_order": "none"}, "notes_on_the_results": {"notes": ["The imaginary modes weren't calculated again with more k-points, although too few can make one where the bands are steep.", "There are imaginary modes at 1 of the 3 wavevectors that were calculated. The lowest calculated mode is 125i cm⁻¹ at Γ. It has 100% of its kinetic energy on F. F moves furthest. So the crystal, as calculated, would distort at 0 K, unless zero-point motion prevents it. Heat can make such a structure stable, which harmonic phonons can't show.", "The sums over the modes don't count as values, since they need every mode to be real. With every imaginary mode, which is 0.8% of all, taken as a real one of the same size, the sums over the zone give a mean frequency of 210 cm⁻¹, a zero-point energy of 39.0 meV per atom, and at 298 K an entropy of 30.8 and a heat capacity of 22.4 J/(K·mol of atoms).", "It's calculated as a metal, without LO–TO splitting, so if the real crystal has a gap, the top of each band of modes may be too low.", "The remaining notes are on the crystal's structure and ground state.", "The crystal's relaxation began in space group Im-3 with 17 atoms in the primitive cell, and ended within 0.03 Å of the higher symmetry of space group Im-3m.", "By the formula's charges, there are holes on its Ag or its anions, which r²SCAN may spread too far. So the real crystal may have moments or a gap, as most other salts with such holes do in our calculations."]}, "run_times": {"this_property": ["Our DFT code, r²SCAN single point (17 atoms, 6×6×6 k-mesh): 17 s on 4 vCPUs (AMD EPYC).", "Our DFT code, r²SCAN single point, 15 runs: from 27 s (17 atoms, 6×6×6 k-mesh) to 2.1 min (34 atoms, 108 k-points) on 16 vCPUs, summing to 18 min.", "phonopy, phonon spectrum and thermal properties from given force constants (17 atoms): 2 s on 4 vCPUs (AMD EPYC).", "phonopy, phonon density of states from given force constants (17 atoms): 1 s on 4 vCPUs (AMD EPYC).", "phonopy, phonon dispersion from given force constants (17 atoms): 1 s on 4 vCPUs (AMD EPYC).", "Together these used 4.8 vCPU-hours."]}}